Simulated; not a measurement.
{"formula": "YO2", "space_group": "P-1", "property": "refractive index and optical absorption", "method": {"name": "r²SCAN by independent particles, moved to HSE06's gap, without excitons, local fields, phonons or spin–orbit coupling", "program": "dft", "known_error": "We have no test on magnets, and in our tests on 54 other crystals with direct gaps over 1.2 eV, it missed the refractive index measured below the gap by 3% on average."}, "notes": ["The onsets share the error of HSE06's gap. We have no test on such magnets, and in our tests on 44 magnetic insulators of 3d metals HSE06 missed the measured gap by 0.7 eV on average.", "Coordinates of k are in the reciprocal axes of the conventional cell.", "The remaining notes are on the crystal's structure and ground state.", "Where the moments lie on non-metals, the gap in r²SCAN can be far narrower than a hybrid functional's.", "r²SCAN can choose the wrong magnetic order, or give one to a crystal that really has none."], "caution": "Some of these results are doubtful; see the notes after them.", "structure": {"cell": {"a": 3.718, "b": 5.601, "c": 6.576, "alpha": 112.44, "beta": 104.65, "gamma": 90.51}, "sites": [["Y", "1a", 0, 0, 0], ["Y", "2i", 0.3454, 0.4235, 0.7033], ["O", "2i", 0.1427, 0.9625, 0.4551], ["O", "2i", 0.1638, 0.376, 0.3205], ["O", "2i", 0.4921, 0.2261, 0.9476]], "relaxed_in": "r²SCAN", "starting_structure": "a calculated one from the Alexandria database"}, "values": {"refractive_index_at_long_wavelengths": 1.93, "electronic_permittivity": 3.72, "refractive_index_at_589_nm": 2.02, "refractive_index_at_589_nm_by_polarisation": {"at 33° from c": 1.94, "at 13° from b": 1.98, "at 17° from a": 2.15}, "birefringence_at_long_wavelengths": 0.142, "birefringence_at_589_nm": 0.202, "abbe_number": null, "onset_of_direct_absorption_at_1_per_μm_eV": 2.65, "onset_above_band_gap_eV": 0.21, "onset_of_direct_absorption_at_10_per_μm_eV": 2.7, "direct_absorption_at_589_nm_per_μm": 0, "efficiency_of_an_ideal_solar_cell_0.5_μm_thick_by_direct_absorption_percent": 8.9}, "ground_state": {"method": "r²SCAN", "program": "dft", "energy_above_hull_meV_per_atom": 72, "magnetic_order": "ferromagnetic", "kind_of_order_is_decided_in_this_method": false}, "notes_on_the_results": {"notes": ["Every transition is moved up by 1.49 eV, which makes the least direct gap 2.65 eV, as in HSE06. The band gap in HSE06 is 2.44 eV, and without phonons nothing is absorbed between the two.", "The transition across r²SCAN's least direct gap, at a point near k = (0.29, 0.14, −0.17), is weak: its Kane energy 2|p|²/m is 0.08 eV, as a mean over polarisations. No transition at that point up to 3.0 eV higher has a mean Kane energy of 1 eV. But absorption is strong just above that gap, so the transition across the least direct gap doesn't describe the edge.", "The polarisations' onsets lie close together: their spread, from where one reaches 1 per μm to where all do, is 0.05 eV.", "Up to 10 eV, the mean ε₂, smoothed, has peaks of 1.6 at 2.8 eV, 0.58 at 4.4 eV and 3.0 at 7.6 eV.", "The mean index rises by 0.1990 from 656 to 486 nm, for an Abbe number of 5.2, which doesn't count, since the crystal absorbs at or near those wavelengths.", "Sunlight (AM1.5G) offers 7.0 mA/cm² above the band gap of 2.44 eV, of which a film 500 nm thick on a mirror, with no reflection at its front, absorbs 4.5 by direct transitions. With only the radiative loss of a perfect absorber with that gap, a film's efficiency would be 8.9%. That is as uncertain as the absorption near the edge.", "The shift exceeds the gap that it corrects, so the strength of the absorption near the edge is uncertain. Where that absorption is strong, the index is uncertain too, even at long wavelengths. In a magnet one shift for all transitions is crude, and those within an ion's own shell, which colour many such crystals, are missing. Local fields, which are strong in a molecule or a molecular ion, would lower the index most along its bonds, and can halve the birefringence.", "The remaining notes are on the crystal's structure and ground state.", "Another structure of this formula, one built by analogy with a form of NdO₂, in space group C2/m, lies 71 meV per atom below the crystal.", "The magnetic order is undecided, since the lowest states are too close to rank with confidence.", "The gap depends on the order: in r²SCAN and on the same k-points, another state, with opposed spins and no net moment, has a gap that is 0.13 eV wider."]}, "run_times": {"this_property": ["HSE06 single point with band energies (9 atoms, 54 k-points, bands at 13 k-points, spin-polarised): 31 s on 16 vCPUs (AMD EPYC).", "r²SCAN single point with independent-particle optics, 2 runs (9 atoms, 360 k-points, spin-polarised): 30 s (1 k-point for the optics, 28 empty bands) and 3.2 min (42 empty bands) on 16 vCPUs (AMD EPYC).", "Together these used 68 vCPU-minutes."]}}